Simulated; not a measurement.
{"formula": "Bi2SeS2", "space_group": "R-3m", "property": "large polarons", "method": {"name": "r²SCAN+rVV10, by Fröhlich's model and Feynman's solution of it, from the band masses, the Born charges and the vibrations at Γ, with the response to a field in r²SCAN", "program": "dft", "known_error": "In our tests on six simple semiconductors and halides, the electrons' coupling lay within 20% of the value that follows from measurements in five (listed by Devreese, arXiv:cond-mat/0004497) and was half of it in CuCl (whose measured phonon we took from memory), and holes, edges of d or f bands and compounds of Pb, Bi or Po weren't tested."}, "notes": ["Spin–orbit coupling is left out. Where an edge is made of the levels of Bi or Se, other than s levels, it can change that carrier's mass severalfold, and the other values change with the mass.", "Masses are in electron masses, at the polar phonons' energy from each band edge, and α is the Fröhlich coupling. The model leaves out short-range forces, which can trap a carrier whatever its α.", "Here k is in the reciprocal vectors of the cell that is given.", "The remaining notes are on the crystal's structure and ground state.", "The ground state's two gaps alone don't show whether spin–orbit coupling has inverted the bands.", "Without spin–orbit coupling, the gap in r²SCAN+rVV10 of a compound of Pb, Bi or Po can be far wider than the real one, as it is in PbTe and Bi₂Te₃.", "With spin–orbit coupling a gap in r²SCAN+rVV10 is usually too narrow, unless the bands are inverted, so it needn't be nearer the real one than the gap without."], "caution": "Some of these results are doubtful; see the notes after them.", "structure": {"cell": {"a": 4.065, "c": 28.455}, "sites": [["Bi", "6c", 0, 0, 0.4027], ["Se", "3a", 0, 0, 0], ["S", "6c", 0, 0, 0.2147]], "relaxed_in": "r²SCAN+rVV10", "starting_structure": "a calculated one from the Alexandria database"}, "values": {"electron_frohlich_coupling": 0.728, "electron_polaron_binding_meV": 17, "electron_polaron_mass_m_e": 0.25, "hole_frohlich_coupling": 1.24, "hole_polaron_binding_meV": 30, "hole_polaron_mass_m_e": 0.95, "mean_longitudinal_polar_phonon_meV": 24}, "ground_state": {"method": "r²SCAN+rVV10", "program": "dft", "energy_above_hull_meV_per_atom": 42, "magnetic_order": "none"}, "notes_on_the_results": {"notes": ["ε∞ is 12.95 and ε₀ is 58.1, and 1/ε∞ − 1/ε₀, as a mean over directions, is 0.0574. The longitudinal polar modes that screen most lie between 15 and 32 meV.", "Electrons, at Γ: the conductivity mass is 0.21, and α uses ⟨√m⟩² = 0.28. Summed over the polar modes, α is 0.73, and with a mean phonon of 23 meV the length √(ħ/2mω) is 24.5 Å. The polaron is bound by 17.0 meV, and its mass is 0.25. With the band's anisotropy, the coupling is taken to add to the polaron's mass as α = 1.02 would in a round band. By direction and band, the masses run from about 0.14 to 2.8 or more, so one mass stands for them only roughly. At 0.33 Å⁻¹ from this edge the band is still within 0.04 eV of it, where even the heaviest fitted mass would put it 0.15 eV away. So the band is flatter along that way than the model takes it to be, or has another valley there, and these carriers' values are rough.", "Holes, at Γ: the conductivity mass is 0.74, and α uses ⟨√m⟩² = 0.79. Summed over the polar modes, α is 1.24, and with a mean phonon of 24 meV the length √(ħ/2mω) is 14.3 Å. The polaron is bound by 29.8 meV, and its mass is 0.95. By direction and band, the masses run from about 0.57 to 1.7 or more, so one mass stands for them only roughly. Another valley at a point near k = (0.26, 0, 0.96), 0.08 eV further from the gap, is left out.", "With so narrow a calculated gap, ε∞ and a light band's mass can be far off, and the polarons' values with them.", "Spin–orbit coupling more than halves the gap in r²SCAN+rVV10, so these values, which leave it out, may be far off."]}, "run_times": {"this_property": ["r²SCAN+rVV10 finite-difference Γ-point phonons with their ground state (5 atoms, 200 k-points): 19 s on 16 vCPUs (AMD EPYC).", "r²SCAN DFPT permittivity and Born charges with their ground state (5 atoms, 200 k-points, 675-point k-mesh for the density and further k-points of its own for the field's response): 2.4 min on 4 vCPUs (Intel Xeon Platinum 8259CL).", "r²SCAN+rVV10 single point with band energies, 4 runs (5 atoms, 100 k-points): from 5 s (bands at 11 k-points) to 12 s (bands at 56 k-points) on 4 vCPUs (AMD EPYC), summing to 31 s.", "Together these used 17 vCPU-minutes."]}}